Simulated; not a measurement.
{"material": "amorphous SiO₂/largely crystalline HfO₂ with an oxide layer of 75% Nb and 25% Ba", "family": "dipole layers between amorphous silica and largely crystalline hafnia", "design": {"dopant": "Nb", "codopant": "Ba", "share": 25}, "added_cations_1e14_per_cm2": {"Ba": 1.81, "Nb": 5.44}, "method": "Learned potentials made this structure. NEP89 quenched the two films, and PET-MAD relaxed them, and then, with every mass set to 25 u, melted the middle of the stack at 5000 K, held it at 3200 K for 4.5 ps, cooled it to 1400 K in 9 ps and then to 100 K, and relaxed it. r²SCAN at 500 eV (PAW, Γ point, dipole correction) then relaxed it for up to 12 steps, towards 0.12 eV/Å. Atoms tagged 0 stayed where the potentials put them, and those tagged 2 moved as one body. The undoped stacks' and crystalline oxides' values were calculated beforehand in the DFT code, with the same PAW files. A threshold shift is the vacuum step of a blank, which is the same stack with a layer of HfO₂, less this stack's.", "check_against_measurements": "This method missed its check: for six elements, differences between mean shifts were 0.32 V off, where 0.25 was allowed and predicting no change gives 0.44. That supports a large change's direction, and not its size. The other quantities are unchecked. No measured shift was compared for Ba. No measured shift was compared for Nb.", "limits": "There is no silicon channel, gate metal or fixed charge, and the layer was put at the interface by hand. The potentials have no explicit long-range electrostatics. PET-MAD's energies favour large dipoles more than r²SCAN's do, so it probably exaggerates differences between layers. The slab's free faces can set its gap. The melt's height is fixed by an assumed volume for each oxide, which the added thickness mostly repeats.", "note": "This is one small glass. Its step scatters from glass to glass by 0.6 to 1.2 V, depending on the layer, so only the mean of many is a prediction. A state's shares are as the DFT code divides it among the atoms, and another division would give other shares.", "zero_of_the_shifts": "The blank only adds HfO₂ to HfO₂, which should shift nothing, yet its vacuum step lies 0.26 ± 0.05 V from that of the stack with no layer, for an unknown cause. So the zero of these shifts is unsure by about that much, and those from the blank were mostly more negative than the measured ones.", "threshold_shift_of_all_cells_V": {"mean": -0.672, "standard_error": 0.066, "cells": 127, "mean_from_the_stack_with_no_layer": -0.406}, "r2SCAN": {"vacuum_step_hafnia_less_silica_eV": -1.025, "slab_gap_eV": 3.393, "highest_filled_state_shares": {"O": 0.94, "Si": 0.04, "Hf": 0.0, "Nb": 0.0, "Ba": 0.01}, "lowest_empty_state_shares": {"O": 0.33, "Si": 0.01, "Hf": 0.01, "Nb": 0.64, "Ba": 0.0}, "threshold_shift_V": 0.109, "largest_force_left_eV_per_angstrom": 0.074, "dopants": {"Ba": {"effective_coordination_number": 5.6, "oxygen_bond_angstrom": 2.726, "share_of_its_oxygens_on_Si": 0.23, "share_of_its_oxygens_on_Hf": 0.54}, "Nb": {"effective_coordination_number": 4.72, "oxygen_bond_angstrom": 1.905, "share_of_its_oxygens_on_Si": 0.32, "share_of_its_oxygens_on_Hf": 0.48}}, "Si_O_Si_bridges": 43, "oxygens_on_one_Si": 10, "O_O_bonds": 0}, "structure_from_the_learned_potentials": {"cell_angstrom": [10.5, 10.5, 30.0], "elements": "O O O O O O O O O O Si O O Si O Si O Si Si Si O O Si O Si Si O O O O O O O O O Si Si Si Si O O O O Si Si Si Si O O O O O O Si O Si Si Si O Si Si O O O Si O O O O O O O O O Hf O O Hf O O O O Hf Hf O Hf Hf O O O O O O O Hf Hf Hf O O O Hf O O O O Hf O O O O O Hf Hf O O O O Hf O O O Hf Hf O O Hf Hf O O O Hf O Hf O O Hf Hf O Hf O Hf O O O O O Nb O O Nb O O O Nb O Ba O O Nb Nb O O O O Ba O Nb O O", "tags": "1111110101100110011011001100011111101000000011001010110101000101010000002122121222221111211211111221122111122212122222112121221122222111112122111111111111111111111111111", "positions_angstrom": [[1.791, 5.249, 11.628], [3.465, 6.96, 12.65], [9.088, 9.989, 10.655], [1.061, 0.566, 10.283], [9.778, 5.27, 11.188], [0.119, 4.497, 13.514], [4.453, 9.65, 6.826], [7.557, 4.063, 14.185], [8.537, 1.467, 6.378], [8.117, 7.053, 10.469], [3.355, 5.569, 11.802], [7.376, 3.233, 5.065], [0.946, 4.693, 7.067], [3.715, 2.707, 12.571], [5.737, 0.072, 10.615], [6.876, 3.673, 8.988], [5.668, 2.308, 6.59], [5.81, 0.573, 12.161], [1.511, 2.145, 10.418], [7.638, 4.477, 6.106], [7.551, 4.611, 10.073], [6.972, 2.114, 9.471], [7.037, 1.801, 5.85], [3.736, 7.984, 8.885], [8.716, 7.436, 16.222], [10.285, 10.276, 9.615], [4.227, 7.091, 6.479], [0.634, 2.072, 6.658], [2.06, 8.692, 6.96], [7.607, 8.608, 12.423], [4.067, 4.319, 12.498], [3.95, 5.81, 10.319], [7.412, 0.612, 12.508], [0.432, 2.932, 11.373], [5.629, 5.419, 15.234], [10.15, 5.696, 7.09], [6.916, 5.607, 14.278], [1.544, 3.213, 7.396], [5.978, 0.838, 9.237], [6.539, 0.26, 5.473], [0.088, 8.867, 8.792], [5.784, 6.479, 8.455], [7.687, 3.846, 7.604], [4.573, 2.698, 7.716], [7.034, 7.334, 11.634], [4.789, 6.995, 9.633], [0.469, 8.68, 7.21], [9.09, 5.178, 5.965], [5.644, 7.665, 10.852], [5.279, 3.87, 8.63], [4.863, 9.997, 12.945], [10.352, 9.984, 6.434], [2.932, 2.282, 11.166], [8.489, 9.939, 12.147], [9.738, 0.863, 8.565], [0.442, 4.459, 11.909], [5.798, 6.813, 6.848], [8.784, 5.669, 10.01], [4.536, 1.378, 8.671], [9.944, 0.983, 6.964], [3.575, 8.362, 7.296], [5.327, 7.817, 14.71], [6.461, 5.6, 6.019], [8.14, 0.264, 15.418], [6.073, 9.755, 6.689], [5.202, 2.026, 12.416], [9.519, 5.755, 8.583], [6.605, 8.215, 6.537], [3.15, 3.108, 7.055], [6.627, 10.364, 8.105], [1.504, 2.949, 8.983], [10.481, 7.232, 6.693], [4.654, 1.313, 23.118], [2.851, 7.826, 20.978], [1.152, 8.034, 24.508], [1.15, 9.288, 22.924], [7.619, 10.044, 19.248], [6.401, 5.45, 23.407], [10.133, 7.874, 20.568], [1.154, 6.562, 23.12], [6.4, 4.075, 24.878], [8.148, 9.29, 22.925], [9.902, 5.451, 23.407], [4.654, 2.782, 24.509], [1.049, 10.464, 15.837], [1.175, 3.905, 20.733], [10.065, 1.24, 19.533], [9.988, 2.67, 21.008], [8.151, 6.565, 23.117], [8.079, 2.116, 19.415], [2.87, 2.665, 20.958], [1.155, 4.037, 22.928], [4.732, 7.586, 19.342], [6.438, 10.471, 21.316], [2.987, 6.439, 19.361], [1.256, 9.038, 20.733], [2.958, 1.163, 19.529], [2.904, 1.635, 24.935], [2.901, 4.076, 24.886], [6.329, 6.25, 17.643], [8.183, 3.67, 20.867], [9.897, 1.636, 24.935], [2.904, 6.886, 24.935], [6.428, 5.104, 21.302], [3.468, 6.108, 17.196], [6.347, 6.404, 19.728], [1.971, 8.145, 18.548], [6.401, 9.326, 24.883], [8.152, 1.318, 23.109], [4.652, 6.565, 23.116], [1.193, 10.481, 19.353], [9.899, 0.2, 23.408], [4.602, 3.765, 20.839], [6.4, 6.884, 24.934], [9.902, 6.886, 24.933], [4.658, 9.289, 22.923], [4.649, 4.037, 22.926], [2.901, 0.2, 23.407], [2.916, 10.413, 21.255], [3.004, 0.695, 17.53], [1.151, 1.313, 23.124], [4.634, 8.957, 20.86], [4.653, 8.034, 24.507], [9.803, 10.403, 21.146], [2.902, 9.327, 24.876], [8.152, 2.784, 24.504], [2.506, 9.375, 17.004], [6.432, 1.076, 17.588], [8.152, 4.042, 22.922], [6.406, 1.633, 24.932], [8.151, 8.035, 24.509], [9.9, 4.078, 24.879], [6.404, 0.198, 23.407], [2.887, 5.182, 21.215], [1.166, 2.495, 19.095], [9.704, 6.255, 19.315], [8.174, 8.919, 20.83], [8.102, 4.884, 19.25], [1.152, 2.786, 24.512], [7.555, 8.461, 16.817], [2.903, 5.448, 23.412], [9.897, 9.327, 24.88], [9.847, 5.162, 21.207], [1.14, 5.391, 19.261], [9.711, 8.491, 15.46], [9.462, 0.51, 17.654], [9.363, 3.515, 14.532], [9.58, 3.792, 16.257], [2.931, 2.353, 13.888], [7.764, 10.327, 17.258], [6.783, 6.174, 12.754], [9.811, 9.955, 13.088], [10.028, 1.813, 14.407], [9.939, 10.315, 14.937], [4.653, 5.062, 19.355], [1.902, 2.528, 16.07], [8.072, 6.431, 15.105], [6.357, 2.581, 21.108], [6.292, 1.153, 19.737], [4.02, 8.463, 13.676], [4.772, 2.357, 19.241], [9.551, 6.657, 17.344], [6.385, 7.906, 21.215], [4.72, 10.407, 19.478], [6.861, 3.741, 17.158], [2.748, 8.808, 14.9], [4.975, 6.921, 16.578], [4.379, 8.68, 16.941], [8.048, 7.444, 19.45]]}, "structure_after_r2SCAN": {"cell_angstrom": [10.5, 10.5, 30.0], "elements": "O O O O O O O O O O Si O O Si O Si O Si Si Si O O Si O Si Si O O O O O O O O O Si Si Si Si O O O O Si Si Si Si O O O O O O Si O Si Si Si O Si Si O O O Si O O O O O O O O O Hf O O Hf O O O O Hf Hf O Hf Hf O O O O O O O Hf Hf Hf O O O Hf O O O O Hf O O O O O Hf Hf O O O O Hf O O O Hf Hf O O Hf Hf O O O Hf O Hf O O Hf Hf O Hf O Hf O O O O O Nb O O Nb O O O Nb O Ba O O Nb Nb O O O O Ba O Nb O O", "tags": "1111110101100110011011001100011111101000000011001010110101000101010000002122121222221111211211111221122111122212122222112121221122222111112122111111111111111111111111111", "positions_angstrom": [[1.792, 5.206, 11.52], [3.444, 6.926, 12.598], [9.085, 9.988, 10.649], [1.07, 0.548, 10.269], [9.761, 5.247, 11.195], [0.192, 4.47, 13.495], [4.453, 9.65, 6.826], [7.606, 3.999, 14.119], [8.537, 1.467, 6.378], [8.132, 7.061, 10.451], [3.346, 5.54, 11.749], [7.376, 3.233, 5.065], [0.946, 4.693, 7.067], [3.728, 2.685, 12.554], [5.753, 0.061, 10.612], [6.876, 3.673, 8.988], [5.668, 2.308, 6.59], [5.828, 0.555, 12.161], [1.511, 2.128, 10.409], [7.638, 4.477, 6.106], [7.542, 4.621, 10.068], [6.972, 2.114, 9.466], [7.037, 1.801, 5.85], [3.736, 7.984, 8.885], [8.739, 7.363, 16.189], [10.281, 10.272, 9.612], [4.227, 7.091, 6.479], [0.634, 2.072, 6.658], [2.06, 8.692, 6.96], [7.617, 8.591, 12.421], [4.062, 4.297, 12.453], [3.961, 5.788, 10.277], [7.432, 0.6, 12.506], [0.419, 2.904, 11.354], [5.668, 5.344, 15.179], [10.15, 5.696, 7.09], [6.96, 5.536, 14.228], [1.544, 3.213, 7.396], [5.978, 0.838, 9.237], [6.539, 0.26, 5.473], [0.088, 8.867, 8.792], [5.784, 6.479, 8.455], [7.687, 3.846, 7.604], [4.573, 2.698, 7.716], [7.05, 7.322, 11.623], [4.791, 6.993, 9.629], [0.469, 8.68, 7.21], [9.09, 5.178, 5.965], [5.647, 7.649, 10.858], [5.279, 3.87, 8.63], [4.909, 9.975, 12.962], [10.352, 9.984, 6.434], [2.931, 2.248, 11.162], [8.501, 9.92, 12.148], [9.738, 0.863, 8.565], [0.45, 4.436, 11.88], [5.798, 6.813, 6.848], [8.785, 5.666, 10.01], [4.536, 1.378, 8.671], [9.944, 0.983, 6.964], [3.575, 8.362, 7.296], [5.342, 7.739, 14.647], [6.461, 5.6, 6.019], [8.171, 0.18, 15.404], [6.073, 9.755, 6.689], [5.217, 2.011, 12.401], [9.519, 5.755, 8.583], [6.605, 8.215, 6.537], [3.15, 3.108, 7.055], [6.627, 10.364, 8.105], [1.504, 2.949, 8.983], [10.481, 7.232, 6.693], [4.629, 1.179, 23.098], [2.822, 7.702, 20.942], [1.127, 7.9, 24.488], [1.124, 9.154, 22.905], [7.617, 9.941, 19.218], [6.376, 5.316, 23.388], [10.126, 7.765, 20.538], [1.129, 6.429, 23.1], [6.375, 3.941, 24.858], [8.123, 9.156, 22.905], [9.876, 5.318, 23.388], [4.628, 2.649, 24.49], [1.07, 10.398, 15.83], [1.159, 3.796, 20.707], [10.054, 1.133, 19.522], [9.974, 2.558, 20.995], [8.126, 6.432, 23.098], [8.062, 2.02, 19.404], [2.846, 2.548, 20.945], [1.13, 3.903, 22.908], [4.719, 7.484, 19.314], [6.43, 10.345, 21.288], [2.973, 6.339, 19.316], [1.238, 8.926, 20.73], [2.942, 1.047, 19.529], [2.878, 1.501, 24.916], [2.876, 3.942, 24.866], [6.33, 6.16, 17.604], [8.166, 3.56, 20.844], [9.872, 1.502, 24.915], [2.878, 6.753, 24.916], [6.4, 4.982, 21.271], [3.477, 6.035, 17.131], [6.329, 6.297, 19.696], [2.002, 8.065, 18.496], [6.376, 9.193, 24.863], [8.127, 1.184, 23.09], [4.627, 6.431, 23.096], [1.174, 10.382, 19.361], [9.874, 0.066, 23.389], [4.578, 3.662, 20.813], [6.375, 6.75, 24.915], [9.876, 6.752, 24.914], [4.632, 9.155, 22.903], [4.624, 3.904, 22.907], [2.876, 0.067, 23.388], [2.902, 10.285, 21.24], [3.003, 0.591, 17.528], [1.126, 1.179, 23.105], [4.616, 8.836, 20.836], [4.628, 7.9, 24.488], [9.771, 10.288, 21.134], [2.877, 9.193, 24.857], [8.126, 2.65, 24.484], [2.547, 9.281, 16.956], [6.426, 0.991, 17.57], [8.126, 3.908, 22.902], [6.381, 1.499, 24.913], [8.126, 7.901, 24.489], [9.875, 3.944, 24.859], [6.379, 0.064, 23.387], [2.875, 5.061, 21.19], [1.146, 2.399, 19.069], [9.684, 6.152, 19.293], [8.154, 8.81, 20.808], [8.086, 4.775, 19.221], [1.126, 2.652, 24.492], [7.568, 8.373, 16.777], [2.877, 5.314, 23.393], [9.871, 9.194, 24.86], [9.82, 5.049, 21.178], [1.128, 5.296, 19.24], [9.739, 8.414, 15.432], [9.46, 0.428, 17.638], [9.416, 3.467, 14.479], [9.601, 3.754, 16.203], [2.967, 2.342, 13.887], [7.758, 10.242, 17.241], [6.824, 6.131, 12.714], [9.835, 9.911, 13.071], [10.061, 1.752, 14.411], [9.964, 10.243, 14.927], [4.628, 4.957, 19.317], [1.91, 2.454, 16.085], [8.11, 6.359, 15.06], [6.335, 2.455, 21.099], [6.276, 1.052, 19.72], [4.046, 8.415, 13.627], [4.749, 2.253, 19.23], [9.551, 6.572, 17.319], [6.365, 7.786, 21.187], [4.706, 10.301, 19.468], [6.904, 3.658, 17.106], [2.776, 8.729, 14.861], [4.99, 6.838, 16.523], [4.435, 8.606, 16.892], [8.035, 7.337, 19.436]]}, "run_times": ["melt and quench of 2 cells with the learned potential PET-MAD, 64 runs (169 atoms): 2,236 to 5,344 s each on 4 vCPUs (AMD EPYC, Intel Xeon).", "r²SCAN relaxation, 127 runs (169 atoms): 127 to 1,087 s each on 16 vCPUs (AMD EPYC, Intel Xeon).", "HSE06 single point, 4 runs (169 atoms): 777 to 958 s each on 16 vCPUs (Intel Xeon)."]}